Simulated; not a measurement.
{"formula": "Co3OF5", "space_group": "Pm", "property": "magnetic ground state among collinear orders", "method": {"name": "r²SCAN+U (U = 2.3 eV on Co)", "program": "dft", "known_error": "On oxides and halides with a U in our tests, it told rightly whether a magnet has a net moment or is an antiferromagnet in 158 of 184, missed measured ordered moments by 0.3 μB on average, and gave an order to 10 of 11 that really have none. Its competing phases and elements may have used any of our builds. Put on one zero, their energies agreed within 0.13 meV per atom in nine of ten, but about one magnetic run in fifty ended in another state."}, "notes": ["The moments are spins alone, and a site's is that within a sphere whose radius is about 0.4 of its atom's shortest bond.", "A label such as Co1 counts that element's sites, in the structure's order.", "In our tests on five chlorides and bromides, the gap in r²SCAN with a U was up to 1.5 eV too narrow. We have tested no fluoride, whose gap may be several eV too narrow."], "caution": "Some of these results are doubtful; see the notes after them.", "values": {"magnetic_order": "ferrimagnetic", "kind_of_order_is_decided_in_this_method": true, "net_moment_μB_per_formula_unit": 0.0, "site_moments_μB": {"Co1": 2.79, "Co2": 2.49, "Co3": 2.62, "Co4": -2.76, "Co5": -2.52, "Co6": -2.63, "O1": 0.38, "O2": -0.38, "F2": -0.06, "F5": -0.06, "F6": 0.05, "F8": 0.03, "F10": 0.07}, "list_of_orders": [{"order": "spins opposed in none of the Co1–Co1 pairs at 3.14 Å, all of the Co2–Co4 pairs at 3.38 Å, none of the Co1–Co5 pairs at 3.44 Å, none of the Co2–Co6 pairs at 3.64 Å, all of the Co3–Co6 pairs at 3.71 Å, all of the Co1–Co4 pairs at 3.72 Å and all of the Co2–Co5 pairs at 3.76 Å", "energy_meV_per_magnetic_atom": -22}, {"order": "spins opposed in none of the Co1–Co1 pairs at 3.14 Å, all of the Co2–Co4 pairs at 3.38 Å, none of the Co1–Co5 pairs at 3.44 Å, all of the Co2–Co6 pairs at 3.64 Å, none of the Co3–Co6 pairs at 3.71 Å, all of the Co1–Co4 pairs at 3.72 Å and all of the Co2–Co5 pairs at 3.76 Å", "energy_meV_per_magnetic_atom": -21}, {"order": "spins opposed in none of the Co1–Co1 pairs at 3.14 Å, all of the Co2–Co4 pairs at 3.38 Å, none of the Co1–Co5 pairs at 3.44 Å, all of the Co2–Co6 pairs at 3.64 Å, all of the Co3–Co6 pairs at 3.71 Å, all of the Co1–Co4 pairs at 3.72 Å and all of the Co2–Co5 pairs at 3.76 Å", "energy_meV_per_magnetic_atom": -21}, {"order": "the ground state's order (spins opposed in none of the Co1–Co1 pairs at 3.14 Å, all of the Co2–Co4 pairs at 3.38 Å, all of the Co1–Co5 pairs at 3.44 Å, all of the Co2–Co6 pairs at 3.64 Å, all of the Co3–Co6 pairs at 3.71 Å, all of the Co1–Co4 pairs at 3.72 Å and all of the Co2–Co5 pairs at 3.76 Å)", "energy_meV_per_magnetic_atom": -16.5}, {"order": "spins opposed in all of the Co1–Co1 pairs at 3.14 Å, half of the Co2–Co4 pairs at 3.38 Å, half of the Co1–Co5 pairs at 3.44 Å, half of the Co2–Co6 pairs at 3.64 Å, half of the Co3–Co6 pairs at 3.71 Å, half of the Co1–Co4 pairs at 3.72 Å and half of the Co2–Co5 pairs at 3.76 Å", "energy_meV_per_magnetic_atom": -4.4}, {"order": "parallel spins", "energy_meV_per_magnetic_atom": 0}]}, "structure": {"cell": {"a": 6.542, "b": 3.142, "c": 10.365, "beta": 108.3}, "sites": [["Co", "1a", 0, 0, 0], ["Co", "1a", 0.3035, 0, 0.6453], ["Co", "1a", 0.6388, 0, 0.3224], ["Co", "1b", 0.1485, 0.5, 0.3432], ["Co", "1b", 0.4559, 0.5, 0.9868], ["Co", "1b", 0.8115, 0.5, 0.6624], ["O", "1a", 0.264, 0, 0.9943], ["O", "1b", 0.2377, 0.5, 0.5192], ["F", "1a", 0.0099, 0, 0.6679], ["F", "1a", 0.3289, 0, 0.3168], ["F", "1a", 0.6147, 0, 0.657], ["F", "1a", 0.6867, 0, 0.9958], ["F", "1a", 0.9442, 0, 0.3207], ["F", "1b", 0.0377, 0.5, 0.1356], ["F", "1b", 0.3799, 0.5, 0.784], ["F", "1b", 0.5752, 0.5, 0.1928], ["F", "1b", 0.7088, 0.5, 0.4558], ["F", "1b", 0.9018, 0.5, 0.8695]], "relaxed_in": "r²SCAN+U (U = 2.3 eV on Co)", "starting_structure": "a calculated one from the Materials Project"}, "ground_state": {"method": "r²SCAN+U", "program": "dft", "energy_above_hull_meV_per_atom": 51}, "notes_on_the_results": {"notes": ["By their coarse meshes of k-points, the list's energies can be several meV off.", "Another structure of this formula, one from the Materials Project in space group Pmn2_1, lies 8 meV per atom below the crystal.", "Its opposed Co moments are equal, as in an antiferromagnet, and it counts as ferrimagnetic only because no symmetry relates their sites. Spins are parallel out to 3.14 Å, and opposed in all of the Co2–Co4 pairs at 3.36 Å and in all of the Co1–Co5 pairs at 3.41 Å.", "This is the lowest state found from 50 collinear starts. The list's distances and energies, per Co, are from rougher runs with fewer k-points, on the structure relaxed from parallel spins. With the two compared states relaxed and with the full k-points, this state lies 51 meV per Co below parallel spins. The order that is lowest in the list ends 15.8 meV per Co above this one. The list leaves out further states, from −21 up.", "This order ends lower than in the list, after a relaxation that strains the crystal by up to 1.0% and shifts atoms by up to 0.09 Å.", "The electrons with a U may settle in several states, and this is the lowest that a search found in this cell."]}}